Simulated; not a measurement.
{"formula": "Sm(OH)2Cl", "space_group": "Pnma", "property": "large polarons", "method": {"name": "r²SCAN, by Fröhlich's model and Feynman's solution of it, from the band masses, the Born charges and the vibrations at Γ", "program": "our DFT code", "known_error": "In our tests on six simple semiconductors and halides, the electrons' coupling lay within 20% of the value that follows from measurements in five (listed by Devreese, arXiv:cond-mat/0004497) and was half of it in CuCl (whose measured phonon we took from memory), and holes, edges of d or f bands and compounds of Pb, Bi or Po weren't tested; none of those tests used our PAW files with 4f in the core."}, "notes": ["With 4f held in the core, the band edges are those of the other electrons, and the real crystal may have a 4f level between them.", "Masses are in electron masses, at the polar phonons' energy from each band edge, and α is the Fröhlich coupling. The model leaves out short-range forces, which can trap a carrier whatever its α.", "The remaining notes are on the crystal's structure and ground state.", "Sm is calculated as trivalent, with its 4f electrons held in the core, so their moment and levels are left out. Its PAW file is pslibrary's, regenerated with an added f projector that was set by agreement with VASP.", "Sm's empty 4f level may really lie below the conduction band, and narrow the gap.", "The gap in r²SCAN is usually too narrow, unless a real 4f level lies inside it."], "caution": "Some of these results are doubtful; see the notes after them.", "values": {"electron_frohlich_coupling": 3.82, "electron_polaron_binding_meV": 169, "electron_polaron_mass_m_e": 2.4, "hole_frohlich_coupling": 5.19, "hole_polaron_binding_meV": 236, "hole_polaron_mass_m_e": null, "mean_longitudinal_polar_phonon_meV": 42}, "structure": {"cell": {"a": 12.663, "b": 3.752, "c": 6.263}, "sites": [["Sm", "4c", 0.0609, 0.25, 0.2483], ["O", "4c", 0.0444, 0.25, 0.6332], ["O", "4c", 0.4184, 0.25, 0.5003], ["H", "4c", 0.1136, 0.25, 0.6988], ["H", "4c", 0.3475, 0.25, 0.4432], ["Cl", "4c", 0.2809, 0.25, 0.9092]], "relaxed_in": "r²SCAN", "starting_structure": "a measured one from the Crystallography Open Database"}, "ground_state": {"method": "r²SCAN", "program": "our DFT code", "energy_above_hull_meV_per_atom": 0, "magnetic_order_without_4f_moments": "none"}, "notes_on_the_results": {"notes": ["ε∞ is 3.35 and ε₀ is 10.1, and 1/ε∞ − 1/ε₀, as a mean over directions, is 0.200. The longitudinal polar modes that screen most lie between 19 and 92 meV. One mean stands for them only roughly.", "Electrons, at Γ: the conductivity mass is 0.99, and α uses ⟨√m⟩² = 1.0. Summed over the polar modes, α is 3.82, and with a mean phonon of 42 meV the length √(ħ/2mω) is 9.5 Å. The polaron is bound by 169 meV, and its mass is 2.4.", "Holes, at Γ: the conductivity mass is 1.5, and α uses ⟨√m⟩² = 1.9. Summed over the polar modes, α is 5.19, and with a mean phonon of 42 meV the length √(ħ/2mω) is 7.0 Å. The polaron is bound by 236 meV, and its mass is 25. With the band's anisotropy, the coupling is taken to add to the polaron's mass as α = 7.18 would in a round band. By direction and band, the masses run from about 0.55 to 3.9 or more, so one mass stands for them only roughly. The polaron's mass counts as no value, since at so strong a coupling it rises steeply with any error in α, and the carrier may trap itself."]}, "run_times": {"this_property": ["Our DFT code, r²SCAN DFPT Γ-point phonons, permittivity and Born charges with their ground state (24 atoms, 30 k-points, 96-point k-mesh for the field's response in a reduced basis): 5.6 min on 16 vCPUs (AMD EPYC).", "Our DFT code, r²SCAN single point with band energies (24 atoms, 30 k-points, bands at 56 k-points): 8 s on 16 vCPUs (AMD EPYC).", "Together these used 92 vCPU-minutes."]}}